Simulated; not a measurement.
{"formula": "Ni9Ge2As", "space_group": "P4/mmm", "property": "electric field gradients and quadrupole couplings", "method": {"name": "r²SCAN", "program": "our DFT code", "known_error": "In our tests on 74 crystals, 83 quadrupole couplings of various elements lay typically 10% from the measured ones, and within 25% four times in five, though small ones can be far off."}, "notes": ["The gradients are for atoms at rest. Vzz is the tensor's principal value of largest size. A coupling is the size of eQVzz/h, for the isotope's tabulated quadrupole moment Q (Stone, IAEA, INDC(NDS)-0833, 2021). A site's number counts its element's sites in the structure's order.", "The gradient at Ni1, Ni2, Ni3 and Ni4 is less sure than the known error says. In our repeats of gradients over 0.3 × 10²¹ V/m² that passed our other checks, our DFT code's and VASP's sizes differed by over a quarter at 17 of 48 sites of Ni and 12 of 44 of Ir, against 4% of all others."], "caution": "Some of these results are doubtful; see the notes after them.", "values": {"sites": {"Ni1": {"Vzz_1e21_V_per_m2": -6.39, "asymmetry": 0.0, "isotope": "61Ni", "quadrupole_coupling_size_MHz": 25.0, "highest_NQR_line_MHz": 12.5}, "Ni2": {"Vzz_1e21_V_per_m2": -5.42, "asymmetry": 0.01, "isotope": "61Ni", "quadrupole_coupling_size_MHz": 21.2, "highest_NQR_line_MHz": 10.6}, "Ni3": {"Vzz_1e21_V_per_m2": -5.38, "asymmetry": 0.0, "isotope": "61Ni", "quadrupole_coupling_size_MHz": 21.1, "highest_NQR_line_MHz": 10.5}, "Ni4": {"Vzz_1e21_V_per_m2": -5.84, "asymmetry": 0.02, "isotope": "61Ni", "quadrupole_coupling_size_MHz": 22.9, "highest_NQR_line_MHz": 11.4}, "Ge": {"Vzz_1e21_V_per_m2": -0.21, "asymmetry": 0.0, "isotope": "73Ge", "quadrupole_coupling_size_MHz": 0.973, "highest_NQR_line_MHz": 0.162}, "As": {"Vzz_1e21_V_per_m2": 0.86, "asymmetry": 0.0, "Vzz_axis": "along c", "isotope": "75As", "quadrupole_coupling_size_MHz": 6.48, "highest_NQR_line_MHz": 3.24}}}, "structure": {"cell": {"a": 3.537, "c": 10.616}, "sites": [["Ni", "1a", 0, 0, 0], ["Ni", "2e", 0, 0.5, 0.5], ["Ni", "2g", 0, 0, 0.3327], ["Ni", "4i", 0, 0.5, 0.1668], ["Ge", "2h", 0.5, 0.5, 0.3352], ["As", "1c", 0.5, 0.5, 0]], "relaxed_in": "r²SCAN", "starting_structure": "a calculated one from the Alexandria database"}, "ground_state": {"method": "r²SCAN", "program": "our DFT code", "energy_above_hull_meV_per_atom": 20, "magnetic_order": "none"}, "notes_on_the_results": {"notes": ["By Löwdin's projections, As's p orbital along the axis of Vzz holds 1.23 electrons, and the two across it 1.24 each on average. These counts move charge from anions to cations, so they compare only between sites with like neighbours, and to about 0.03 electron. In our tests an imbalance of under 0.2 electron followed the gradient poorly.", "At Ni1, Ni2, Ni3, Ni4 and Ge, a coarser mesh of k-points may change the gradient by up to a quarter, or by 0.04 × 10²¹ V/m² where it is small."]}, "run_times": {"this_property": ["Our DFT code, r²SCAN single point with electric field gradients (12 atoms, 1,352 k-points): 15 s on 16 vCPUs (AMD EPYC).", "Our DFT code, r²SCAN single point with electric field gradients (12 atoms, 726 k-points): 33 s on 4 vCPUs (AMD EPYC).", "Our DFT code, r²SCAN single point (12 atoms, 726 k-points): 43 s on 4 vCPUs (AMD EPYC).", "Together these used 9.1 vCPU-minutes."]}}